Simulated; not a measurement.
{"formula": "SrAu2O4", "space_group": "I4_1/a", "property": "point defect", "of": {"defect": "Sr vacancy"}, "method": {"name": "HSE06 supercell at one k-point, with the atoms held where r²SCAN left them after a search in PBEsol, and corrected for its size", "program": "VASP 6.6.1, with our DFT code for the band gap and the permittivities, and pydefect 0.10.1 for the correction", "known_error": "This sort of defect wasn't checked systematically, but donors' levels deeper than 0.1 eV were 0.3 eV from measured ones on average, and anion vacancies' 0.5 eV; it binds localised holes less deeply than our study in r²SCAN, by up to 2 eV in the widest gaps."}, "notes": ["Charges from +4 to −2 were calculated, in a supercell of 70 atoms whose images lie 10.2 Å apart. There, at one mean-value k-point, away from Γ, VASP relaxed 51 defect structures with PBEsol, and then, with r²SCAN, the best at each charge that the defect held. A relaxation stops, often at its first step in the second functional, once it is predicted to gain under 4 meV more in the first or 8 meV in the second, and that gain is counted. One that runs out of steps may have up to 50 meV left. The size correction (after Kumagai and Oba) uses a static permittivity of 8.9 to 10.8 by axis.", "At a charge of 0 or above, the vacancy's holes can bond the anions around it in many ways. So further starting structures brought those anions together, or moved one towards the empty site. The most promising new structures, if any, were also relaxed in r²SCAN, and count where it finds them clearly lower. A still lower one isn't ruled out.", "The remaining notes are on the crystal's structure and ground state.", "In our tests on compounds of Rh, Ir, Pd, Pt or Au with oxygen or a halogen, the gap in r²SCAN was typically 30 to 50% narrower than HSE06's, which may itself be too wide.", "With spin–orbit coupling a gap in r²SCAN is usually too narrow, so it needn't be nearer the real one than the gap without."], "caution": "Some of these results are doubtful; see the notes after them.", "structure": {"origin_choice": 2, "cell": {"a": 6.213, "c": 10.188}, "sites": [["Sr", "4a", 0, 0.25, 0.125], ["Au", "8d", 0, 0, 0.5], ["O", "16f", 0.151, 0.4692, 0.3268]], "relaxed_in": "r²SCAN", "starting_structure": "a measured one from the Crystallography Open Database"}, "values": {"host_band_gap_eV": 3.25, "stable_charges": [0, -1, -2], "further_charges_may_be_stable": true, "transition_levels": [{"charges": "0/-1", "above_valence_band_eV": null, "below_conduction_band_eV": null}, {"charges": "-1/-2", "above_valence_band_eV": 0.99, "below_conduction_band_eV": 2.26}]}, "ground_state": {"method": "r²SCAN", "program": "our DFT code", "energy_above_hull_meV_per_atom": 0, "magnetic_order": "none"}, "notes_on_the_results": {"notes": ["VASP then ran HSE06 on three of the defect's structures and on the perfect cell, with the atoms held. Those are the states that were stable in r²SCAN or might become so, and the hybrid hasn't tested any other charge. The valence-band top is the perfect cell's highest level, moved by r²SCAN's step from its k-point to the true top, and the gap of 3.3 eV is HSE06's by our DFT code. These values leave out spin–orbit coupling, which narrows the ground state's gap by 0.11 eV.", "As the Fermi level rises through the gap, the defect's charge goes from 0 to −1, then −2. (0/−1) isn't settled: at a charge of 0, a further hole may well be held like the one before it, but this method can't show by how much. (−1/−2) lies 0.99 eV above the valence-band top and 2.26 eV below the conduction-band bottom. It isn't known whether the defect can turn positive.", "Counting from the valence-band top, the study from r²SCAN's energies, in the same gap, has (0/−1) not settled; (−1/−2) at 1.00 eV. That study's energy at a charge of −1 isn't plain r²SCAN's, whose self-interaction tends to spread a carrier. The trapped hole's energy is taken from its orbital, as calculated in the same structure without that carrier. Not all of that study's levels are settled.", "At a charge of −2, its 8 nearest O (at first 2.61 to 2.64 Å away) move about 0.15 Å outwards. At a charge of −1, with one unpaired electron and 59% of the atoms' spin on one O, its 8 nearest O (at first 2.61 to 2.64 Å away) move about 0.1 Å outwards.", "With self-interaction taken out, the study in r²SCAN traps a hole 1.00 eV from the valence-band top, at a charge of −1. Methods can differ by half an eV or more on such a carrier, even on one structure.", "The study in r²SCAN has these doubts, which the hybrid hasn't tested. With the Fermi level at the valence-band top, Au on Sr's site and a distant vacancy of Au together cost 0.7 eV less, so there this vacancy may turn into such a pair.", "HSE06 often makes so wide a gap too narrow, by a few tenths of an eV or, in the widest, by over 2 eV, so levels may lie further from one edge or both than is given, and one just inside the true gap may be missed."]}, "run_times": {"this_property": ["Our DFT code, r²SCAN single point (14 atoms, 4×4×4 k-mesh): 8 s on 4 vCPUs (AMD EPYC).", "Our DFT code, HSE06 single point with band energies (14 atoms, 4×4×4 k-mesh, bands at 2 k-points): 44 s on 16 vCPUs (AMD EPYC).", "Our DFT code, r²SCAN single point with band energies (14 atoms, 5×5×5 k-mesh, bands at 4 k-points): 10 s on 4 vCPUs (AMD EPYC).", "Our DFT code, r²SCAN DFPT Γ-point phonons, permittivity and Born charges with their ground state (14 atoms, 75 k-points, further k-points of its own for the field's response): 20 s on 16 vCPUs (AMD EPYC).", "pydefect, finite-size charge corrections, 57 runs: 2 to 4 s each on 4 vCPUs, summing to 2.2 min.", "Its runs, timed or not, include those on the perfect crystal, and the semilocal search for the defect's structures."]}}